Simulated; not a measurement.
{"formula": "ThAs2", "space_group": "Pnma", "property": "optical response and colour of a metal", "method": {"name": "r²SCAN", "program": "dft", "known_error": "In our tests on 21 metals, its reflectance near 633 nm missed the measured one by 4 percentage points in the median, but by 19 to 28 in copper, TiN and AuAl₂, and in an earlier test by 38 in VN."}, "notes": ["The spectrum is that of independent particles, without local fields or spin–orbit coupling. The free electrons' damping isn't calculated, but taken as 0.1 eV. The transitions between bands are smeared by 0.1 eV, and their lifetimes, which would smooth peaks and dips, are left out.", "A reflectance is a flat surface's at normal incidence, and the colour is that of its mirror reflection in daylight. They and ε are means over polarisations. The film is free-standing and has that mean ε, and the sunlight is AM1.5G. The sphere is far smaller than the wavelength, and a value for a range is a mean over photon energy."], "caution": "Some of these results are doubtful; see the notes after them.", "values": {"unscreened_plasma_energy_of_free_electrons_eV": null, "polarisation_of_plasmon_and_onset": "none, as they are those of the mean ε", "lowest_plasmon_eV": null, "interband_onset_eV": null, "reflectance_percent": {"450 nm": 52, "550 nm": 53, "633 nm": 49, "650 nm": 49}, "permittivity_at_633_nm": {"ε1": 18, "ε2": 20}, "interband_ε2": {"0.5 eV": 9.2, "0.75 eV": 10, "1 eV": 13, "1.25 eV": 16, "1.5 eV": 18, "2 eV": 20, "3 eV": 17, "5 eV": 10}, "colour_CIELAB": {"L*": 77, "a*": -4, "b*": 0, "C*": 4}, "sunlight_absorbed_by_an_opaque_piece_percent": 50, "daylight_through_a_10_nm_film_percent": 17, "width_of_hyperbolic_range_eV": 0.0, "absorption_of_a_small_sphere_in_water_um2_per_um3": {"400 to 700 nm": 9.1, "700 to 1350 nm": 2.2}, "mean_interband_ε2_from_800_to_2500_nm": 14}, "structure": {"cell": {"a": 7.36, "b": 4.033, "c": 9.816}, "sites": [["Th", "4c", 0.2032, 0.25, 0.1522], ["As", "4c", 0.0975, 0.25, 0.4577], ["As", "4c", 0.1022, 0.25, 0.8387]], "relaxed_in": "r²SCAN", "starting_structure": "a calculated one from the Open Quantum Materials Database"}, "ground_state": {"method": "r²SCAN", "program": "dft", "energy_above_hull_meV_per_atom": 0, "magnetic_order": "none"}, "notes_on_the_results": {"notes": ["In this method it is a semimetal, whose few free carriers depend on how the Fermi level is smeared. Their plasma energy comes out about 0.8 eV (0.9 along a, 0.8 along b and 0.6 along c), which is too rough to count as a value, and the plasmon gets none either.", "Up to 8 eV, the mean ε₂ of the transitions between bands has a local peak of 26 at 2.4 eV. It is already over 1 at 0.3 eV, the lowest energy that is looked at, so no onset is given.", "At 633 nm, depending on the polarisation, it reflects 52% along a, 52% along b and 44% along c, a contrast of 8 points.", "The absorption of a small sphere of it in water has no strong, clear peak between 0.5 and 5 eV, but rises to 48 μm² per μm³ by 5 eV. The sphere's plasmon needs ε₁ near −3.5 and a small ε₂.", "From 4.78 eV to 5.48 eV, ε₁ is negative for one polarisation and positive for another, and that is the widest of several such stretches. But to count as hyperbolic it has to be larger in size than ε₂ in both, and no such range is 0.05 eV wide. Within that stretch it comes nearest at 4.88 eV, where ε is −0.27 + 10i along a, −3.0 + 10i along b and 0.43 + 10i along c."]}, "run_times": {"this_property": ["r²SCAN single point with independent-particle optics (12 atoms, 216 k-points, 129 empty bands): 55 min on 4 vCPUs (AMD EPYC)."]}}